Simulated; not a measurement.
{"material": "amorphous Ga₁O₀.₉₁N₀.₃₉ on GaN", "family": "amorphous insulators on GaN and silicon carbide", "design": {"channel": "GaN", "host": "Ga", "guest": null, "share": 0.2, "nitrogen": 0.3}, "what": "one cell of amorphous Ga₁O₀.₉₁N₀.₃₉", "formula": "Ga56N22O51", "method": "Quenched from the melt with the learned potential PET-MAD, which also gave the vibrations, and relaxed with its cell in r²SCAN (our DFT code). The gap with vibrations is from one snapshot, so its difference from the gap at rest is noisy. A gap is at Γ. It passes over one filled level for every 20 anions, and up to as many empty ones that are spread over fewer than ten atoms. The optical permittivity is from r²SCAN in VASP.", "check_against_measurements": {"summary": "Barriers for holes were compared with 18 photoemission values from three groups, mostly of simple oxides on GaN. A change of insulator within one group's values was 0.63 eV off, against 1.03 eV for predicting no change, but among the metal oxides alone it was hardly better than predicting no change. Barriers for electrons failed the same check (1.6 eV off, no better than no change), and oxynitrides, the interface's own dipole and the other properties are unchecked.", "properties": {"barrier for holes": {"bar": "missed, with an error in a change of 0.63 eV, where 0.5 was allowed and predicting no change gives 1.03", "least_change_taken_as_resolved": "0.65 eV"}}, "failed": {"barrier for electrons": "an error in a change of 1.63 eV, against a bar of 0.50 and 1.60 for predicting no change"}}, "known_limit": "Against 12 measured cases on GaN and SiC, ten of this method's conduction edges were within about 0.8 eV, as often high as low. MgO's was about 3 eV too low, and that of an oxide of Al and Ti 1.5 eV too high. So a change in the barrier for electrons between insulators was no better than predicting none.", "caveats": ["By our own rule, a cell is partly crystallised if its cations' strongest Bragg peak is over half a perfect crystal's. Glassy ones have 0.15 to 0.4 of it, and some lie between.", "The hybrid's gaps of these glasses can miss those of real films by about 2 eV either way. Silica's is 9.9 eV against a measured 8.9 (Afanas'ev and Stesmans, 2000), and MgO's barriers on GaN are 2.3 eV for holes and 0.1 for electrons, against a measured 1.2 and 2.8 (Supardan and colleagues, 2019)."], "quench_ps": 14.7, "partly_crystallised": false, "density_g_cm3": 5.316, "optical_permittivity_zz": 4.163, "gap_ev": {"r2scan": 2.115, "hse06": 3.066, "dielectric_dependent_pbe0": 3.703, "dielectric_dependent_pbe0_with_vibrations": 3.488}, "cations": {"Ga": {"anions_around": 4.214, "median_bond_angstrom": 1.914}}, "largest_force_left_ev_angstrom": 0.042, "structure_from_learned_potential": {"lattice_angstrom": [[11.654, 0.0, 0.0], [0.0, 11.654, 0.0], [0.0, 0.0, 11.654]], "sites_fractional": [["Ga", 0.6335, 0.7458, 0.1743], ["Ga", 0.0606, 0.1164, 0.1508], ["Ga", 0.658, 0.3525, 0.882], ["O", 0.013, 0.8436, 0.8674], ["O", 0.4768, 0.1514, 0.5553], ["Ga", 0.7014, 0.3639, 0.3499], ["Ga", 0.9797, 0.9894, 0.9236], ["O", 0.2113, 0.662, 0.2146], ["Ga", 0.2472, 0.7033, 0.6414], ["Ga", 0.7525, 0.0005, 0.7503], ["O", 0.4122, 0.529, 0.1777], ["Ga", 0.9427, 0.4781, 0.3791], ["O", 0.3411, 0.8408, 0.2103], ["O", 0.336, 0.5761, 0.6182], ["Ga", 0.0147, 0.3643, 0.1841], ["N", 0.4028, 0.9989, 0.9991], ["Ga", 0.6544, 0.7264, 0.7055], ["O", 0.1487, 0.4962, 0.731], ["N", 0.1332, 0.6578, 0.5267], ["O", 0.1003, 0.0428, 0.0058], ["O", 0.8686, 0.9796, 0.0444], ["N", 0.2562, 0.2376, 0.9316], ["Ga", 0.2048, 0.1855, 0.7812], ["Ga", 0.8029, 0.5851, 0.1956], ["Ga", 0.5888, 0.4564, 0.5951], ["N", 0.7044, 0.5752, 0.6473], ["O", 0.5032, 0.9859, 0.7201], ["Ga", 0.7694, 0.2587, 0.5994], ["O", 0.4777, 0.1899, 0.8337], ["Ga", 0.4071, 0.9269, 0.3359], ["N", 0.4898, 0.0529, 0.2724], ["N", 0.369, 0.4655, 0.8461], ["Ga", 0.0419, 0.7846, 0.4864], ["N", 0.0132, 0.0757, 0.297], ["O", 0.3959, 0.2797, 0.1985], ["O", 0.9021, 0.1978, 0.5251], ["Ga", 0.4015, 0.3224, 0.9126], ["N", 0.6626, 0.0091, 0.8942], ["O", 0.0952, 0.388, 0.549], ["O", 0.2851, 0.8566, 0.6193], ["O", 0.7013, 0.1291, 0.6666], ["O", 0.2067, 0.8474, 0.0405], ["Ga", 0.2584, 0.0875, 0.0073], ["Ga", 0.3382, 0.1477, 0.2795], ["O", 0.2293, 0.1193, 0.1618], ["O", 0.6766, 0.3496, 0.5049], ["Ga", 0.3006, 0.4424, 0.7032], ["Ga", 0.1316, 0.3217, 0.0012], ["Ga", 0.8227, 0.501, 0.7376], ["Ga", 0.9274, 0.7812, 0.7387], ["Ga", 0.5496, 0.4849, 0.1146], ["Ga", 0.1576, 0.814, 0.2006], ["Ga", 0.3656, 0.8444, 0.0428], ["O", 0.1136, 0.853, 0.3572], ["O", 0.5176, 0.7473, 0.6299], ["Ga", 0.3012, 0.4174, 0.2115], ["O", 0.5366, 0.5513, 0.4665], ["Ga", 0.1845, 0.6087, 0.375], ["O", 0.0111, 0.398, 0.9083], ["O", 0.2472, 0.7135, 0.8107], ["Ga", 0.9183, 0.1831, 0.3665], ["O", 0.8917, 0.067, 0.8158], ["O", 0.1216, 0.0585, 0.5429], ["Ga", 0.6605, 0.0868, 0.2912], ["Ga", 0.6785, 0.8516, 0.9293], ["N", 0.0041, 0.2463, 0.0762], ["O", 0.8893, 0.7613, 0.4683], ["N", 0.7631, 0.4836, 0.892], ["Ga", 0.7818, 0.8318, 0.3702], ["Ga", 0.712, 0.6215, 0.952], ["O", 0.114, 0.6179, 0.9725], ["Ga", 0.1272, 0.0167, 0.393], ["Ga", 0.5489, 0.1826, 0.6882], ["N", 0.6429, 0.1246, 0.1245], ["O", 0.9101, 0.526, 0.5241], ["N", 0.5373, 0.3581, 0.0029], ["N", 0.7876, 0.2556, 0.9403], ["Ga", 0.0022, 0.2843, 0.619], ["Ga", 0.1391, 0.7677, 0.9243], ["N", 0.7755, 0.8407, 0.7281], ["Ga", 0.3452, 0.6111, 0.8949], ["O", 0.2752, 0.2801, 0.6751], ["Ga", 0.8787, 0.8259, 0.1058], ["Ga", 0.8702, 0.3977, 0.996], ["N", 0.1625, 0.4292, 0.1263], ["Ga", 0.1557, 0.3436, 0.4082], ["Ga", 0.4974, 0.0332, 0.8685], ["O", 0.0412, 0.8489, 0.6376], ["O", 0.6075, 0.377, 0.227], ["Ga", 0.36, 0.2473, 0.5422], ["O", 0.5874, 0.8637, 0.0763], ["Ga", 0.0487, 0.5459, 0.6112], ["Ga", 0.3804, 0.5172, 0.4709], ["O", 0.6128, 0.7165, 0.8648], ["Ga", 0.4425, 0.8888, 0.6173], ["N", 0.7909, 0.7555, 0.2245], ["Ga", 0.5485, 0.2589, 0.1344], ["O", 0.271, 0.2323, 0.4116], ["O", 0.021, 0.7618, 0.1302], ["N", 0.867, 0.343, 0.7002], ["O", 0.052, 0.2178, 0.7544], ["Ga", 0.5258, 0.7151, 0.4553], ["O", 0.4761, 0.8722, 0.4621], ["O", 0.7863, 0.5026, 0.3376], ["Ga", 0.7506, 0.105, 0.0025], ["O", 0.3486, 0.669, 0.3991], ["O", 0.5241, 0.7323, 0.2824], ["O", 0.2826, 0.018, 0.3635], ["O", 0.401, 0.697, 0.0107], ["N", 0.0025, 0.3317, 0.3414], ["Ga", 0.161, 0.9595, 0.6545], ["O", 0.4292, 0.3919, 0.5701], ["O", 0.2135, 0.0297, 0.7842], ["N", 0.6603, 0.5981, 0.1048], ["Ga", 0.9043, 0.2347, 0.8235], ["O", 0.7614, 0.2157, 0.3274], ["O", 0.6845, 0.7337, 0.4512], ["Ga", 0.5242, 0.0105, 0.1168], ["O", 0.6095, 0.3405, 0.7235], ["Ga", 0.3789, 0.676, 0.2386], ["O", 0.0349, 0.5841, 0.3071], ["N", 0.9184, 0.4948, 0.1226], ["Ga", 0.0532, 0.5389, 0.8491], ["O", 0.8009, 0.7587, 0.9795], ["N", 0.2605, 0.4609, 0.3678], ["Ga", 0.7887, 0.6328, 0.5147], ["Ga", 0.0744, 0.5835, 0.1337], ["N", 0.9509, 0.6132, 0.7427], ["O", 0.7489, 0.9805, 0.3577]]}, "structure_after_r2scan": {"lattice_angstrom": [[11.574, 0.062, -0.065], [0.062, 11.512, -0.223], [-0.065, -0.223, 11.794]], "sites_fractional": [["Ga", 0.631, 0.7501, 0.1754], ["Ga", 0.065, 0.1153, 0.1498], ["Ga", 0.6553, 0.3515, 0.8788], ["O", 0.012, 0.8399, 0.8695], ["O", 0.4745, 0.1412, 0.5542], ["Ga", 0.7, 0.3698, 0.3506], ["Ga", 0.9774, 0.9884, 0.9257], ["O", 0.21, 0.6629, 0.22], ["Ga", 0.2474, 0.704, 0.644], ["Ga", 0.7523, 0.9969, 0.7519], ["O", 0.4085, 0.5299, 0.1773], ["Ga", 0.9422, 0.4829, 0.3786], ["O", 0.3431, 0.8412, 0.2109], ["O", 0.3376, 0.5752, 0.6186], ["Ga", 0.0112, 0.3647, 0.1838], ["N", 0.4027, 0.9985, 0.9978], ["Ga", 0.6521, 0.7245, 0.7071], ["O", 0.1524, 0.4942, 0.7317], ["N", 0.1321, 0.6564, 0.5301], ["O", 0.1028, 0.0415, 0.0018], ["O", 0.8694, 0.9823, 0.0469], ["N", 0.2566, 0.2409, 0.9315], ["Ga", 0.2074, 0.1884, 0.7807], ["Ga", 0.8009, 0.5882, 0.1965], ["Ga", 0.5879, 0.4526, 0.5945], ["N", 0.7032, 0.5727, 0.6457], ["O", 0.5058, 0.9902, 0.7202], ["Ga", 0.7681, 0.2524, 0.5969], ["O", 0.4798, 0.1904, 0.8347], ["Ga", 0.4137, 0.9296, 0.3367], ["N", 0.4924, 0.0547, 0.2718], ["N", 0.3785, 0.4657, 0.8407], ["Ga", 0.0407, 0.7859, 0.4909], ["N", 0.0187, 0.0747, 0.2936], ["O", 0.3971, 0.2805, 0.1997], ["O", 0.9016, 0.1938, 0.5185], ["Ga", 0.402, 0.3246, 0.9118], ["N", 0.6635, 0.0094, 0.8948], ["O", 0.0959, 0.3825, 0.55], ["O", 0.2854, 0.8568, 0.6202], ["O", 0.7033, 0.1233, 0.6656], ["O", 0.2039, 0.8447, 0.0474], ["Ga", 0.2588, 0.0898, 0.0024], ["Ga", 0.339, 0.148, 0.2772], ["O", 0.2324, 0.1219, 0.1575], ["O", 0.6778, 0.346, 0.5025], ["Ga", 0.3055, 0.4408, 0.7004], ["Ga", 0.1283, 0.3204, 0.0028], ["Ga", 0.8213, 0.4988, 0.7358], ["Ga", 0.9285, 0.7782, 0.7393], ["Ga", 0.548, 0.4889, 0.1147], ["Ga", 0.1566, 0.8159, 0.2054], ["Ga", 0.3633, 0.8454, 0.0466], ["O", 0.114, 0.851, 0.3638], ["O", 0.5165, 0.7483, 0.6282], ["Ga", 0.2995, 0.4176, 0.2122], ["O", 0.5371, 0.5462, 0.4653], ["Ga", 0.1828, 0.612, 0.3768], ["O", 0.0095, 0.3948, 0.9077], ["O", 0.2477, 0.7156, 0.8126], ["Ga", 0.9196, 0.1842, 0.3616], ["O", 0.8923, 0.0641, 0.8171], ["O", 0.1256, 0.0605, 0.5447], ["Ga", 0.6631, 0.0899, 0.2885], ["Ga", 0.6772, 0.8535, 0.9339], ["N", 0.0032, 0.2428, 0.0755], ["O", 0.8882, 0.7612, 0.4697], ["N", 0.761, 0.4845, 0.8878], ["Ga", 0.7795, 0.8322, 0.3746], ["Ga", 0.7077, 0.6229, 0.9524], ["O", 0.1117, 0.6156, 0.9732], ["Ga", 0.1294, 0.0172, 0.3949], ["Ga", 0.5472, 0.1718, 0.6882], ["N", 0.643, 0.1269, 0.1242], ["O", 0.9101, 0.5254, 0.5243], ["N", 0.5379, 0.3592, 0.0037], ["N", 0.7877, 0.2568, 0.9377], ["Ga", 0.0037, 0.2774, 0.6162], ["Ga", 0.1385, 0.7648, 0.9274], ["N", 0.7756, 0.8358, 0.7276], ["Ga", 0.3506, 0.6132, 0.8902], ["O", 0.2791, 0.2764, 0.6751], ["Ga", 0.8766, 0.8287, 0.1103], ["Ga", 0.867, 0.4018, 0.9926], ["N", 0.1588, 0.4298, 0.1289], ["Ga", 0.1541, 0.3451, 0.4073], ["Ga", 0.4972, 0.0337, 0.8706], ["O", 0.0396, 0.8528, 0.6416], ["O", 0.6087, 0.384, 0.2267], ["Ga", 0.3586, 0.2412, 0.5406], ["O", 0.588, 0.8659, 0.0776], ["Ga", 0.0501, 0.5431, 0.6123], ["Ga", 0.3799, 0.5147, 0.4707], ["O", 0.6102, 0.7185, 0.8639], ["Ga", 0.4423, 0.8921, 0.6154], ["N", 0.7892, 0.7598, 0.2263], ["Ga", 0.5486, 0.2632, 0.134], ["O", 0.2708, 0.2324, 0.4092], ["O", 0.0191, 0.7616, 0.1351], ["N", 0.8677, 0.3385, 0.698], ["O", 0.053, 0.2128, 0.75], ["Ga", 0.5237, 0.7134, 0.4556], ["O", 0.4768, 0.8755, 0.4635], ["O", 0.7847, 0.5093, 0.338], ["Ga", 0.7514, 0.1093, 0.0033], ["O", 0.3519, 0.67, 0.4021], ["O", 0.5249, 0.7329, 0.284], ["O", 0.2831, 0.0181, 0.3569], ["O", 0.4043, 0.6975, 0.0095], ["N", 0.0012, 0.3336, 0.3388], ["Ga", 0.1611, 0.9621, 0.6562], ["O", 0.4286, 0.3879, 0.5664], ["O", 0.2215, 0.0313, 0.7844], ["N", 0.6589, 0.6009, 0.1029], ["Ga", 0.9048, 0.2338, 0.8205], ["O", 0.7633, 0.2203, 0.321], ["O", 0.6826, 0.7337, 0.4519], ["Ga", 0.5229, 0.014, 0.116], ["O", 0.6082, 0.3361, 0.7207], ["Ga", 0.3776, 0.6775, 0.243], ["O", 0.0327, 0.5872, 0.3087], ["N", 0.9162, 0.4955, 0.1226], ["Ga", 0.0537, 0.5341, 0.8479], ["O", 0.7998, 0.7594, 0.9822], ["N", 0.2582, 0.4616, 0.3676], ["Ga", 0.7856, 0.6319, 0.5156], ["Ga", 0.0729, 0.5846, 0.134], ["N", 0.9521, 0.6093, 0.7427], ["O", 0.7483, 0.9835, 0.3588]]}, "run_times": ["r²SCAN and HSE06 on the channel's crystal in our DFT code (4 atoms): 11 s on 16 vCPUs (Intel Xeon).", "melt, quench and vibrations of the glass with PET-MAD, 6 runs (129 atoms): 2,944 to 3,300 s each on 4 vCPUs (AMD EPYC).", "r²SCAN relaxation of the glass in our DFT code, 6 runs (129 atoms): 248 to 1,184 s each on 16 vCPUs (Intel Xeon).", "levels of the glass in our DFT code, once with HSE06 and twice with dielectric-dependent PBE0, 6 runs (129 atoms): 490 to 1,210 s each on 16 vCPUs (AMD EPYC, Intel Xeon).", "melt and quench of the insulator on the channel with PET-MAD, 10 runs (314 atoms): 1,257 to 2,028 s each on 16 vCPUs (AMD EPYC, Intel Xeon).", "r²SCAN relaxation of the stack in our DFT code, 10 runs (404 atoms): 375 to 792 s each on 16 vCPUs (AMD EPYC, Intel Xeon)."]}